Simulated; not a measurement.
{"formula": "FeNbMoO6", "space_group": "P4_2nm", "property": "piezoelectric response", "method": {"name": "r²SCAN+U (U = 2.5 eV on Fe and 2.7 eV on Mo), from the Berry phases and stresses of strained cells, the Born charges and the vibrations at Γ, at 0 K", "program": "dft", "known_error": "In our tests of r²SCAN on three crystals like wurtzite, d₃₃ was 2 to 20% from the measured one, and a soft crystal's coefficients, or those whose electrons' and atoms' parts largely cancel, can be much further off; none of those tests was on a magnet."}, "notes": ["The coefficients are the independent ones of one domain, in Voigt's notation, with x along a and y in the plane of a and b. e is for a held strain, and d for a free crystal. Both change sign in the inverted crystal.", "The remaining notes are on the crystal's structure and ground state.", "The gap in r²SCAN+U may be too narrow, but a U on Mo or W can also open a gap in a crystal that is really a metal.", "r²SCAN+U can choose the wrong magnetic order, or give one to a crystal that really has none."], "caution": "Some of these results are doubtful; see the notes after them.", "structure": {"cell": {"a": 4.683, "c": 9.362}, "sites": [["Fe", "2a", 0, 0, 0], ["Nb", "2a", 0, 0, 0.3382], ["Mo", "2a", 0, 0, 0.6652], ["O", "4c", 0.1934, 0.1934, 0.497], ["O", "4c", 0.2077, 0.2077, 0.8201], ["O", "4c", 0.2151, 0.2151, 0.1766]], "relaxed_in": "r²SCAN+U (U = 2.5 eV on Fe and 2.7 eV on Mo)", "starting_structure": "a calculated one from the Alexandria database"}, "values": {"largest_longitudinal_e_C_per_m2": null, "largest_longitudinal_d_pC_per_N": null, "largest_shear_d_pC_per_N": null, "size_of_hydrostatic_d_pC_per_N": null, "largest_longitudinal_g_mV_m_per_N": null, "largest_thickness_coupling_k2_percent": null, "largest_shear_thickness_coupling_k2_percent": null, "largest_clamped_film_e31f_C_per_m2": null, "largest_harvesting_figure_GPa": null, "e_C_per_m2": null, "d_pC_per_N": null}, "ground_state": {"method": "r²SCAN+U", "program": "dft", "energy_above_hull_meV_per_atom": 56, "magnetic_order": "antiferromagnetic"}, "notes_on_the_results": {"notes": ["Those differ slightly, which adds to the error of any difference between the runs, and can by itself fail a check.", "No reliable coefficients were found. With the atoms free, the lowest eigenvalue of the elastic constants, which counts a shear's constant twice, is −207.3 GPa, and still −17.0 GPa with the vibrations and strains stiffened by their likely error, so in this method the structure is mechanically unstable. The lowest eigenvalue belongs to the strain ε₄, with x along a and y in the plane of a and b. What the strained cells gave in r²SCAN+U follows. Those numbers are for a cell that is held in this shape, and don't count as results. Elastic constants, with the atoms free and no field: C₁₁ = 267, C₁₂ = 168, C₁₃ = 157, C₃₃ = 286, C₄₄ = −104 and C₆₆ = 175 GPa. Piezoelectric stress coefficients, with x along a and y in the plane of a and b: e₁₅ = 29.05, e₃₁ = −0.27 and e₃₃ = 0.71 C/m².", "The lowest vibration at Γ, at 18 cm⁻¹, is too near zero to tell whether the crystal would distort."]}, "run_times": {"this_property": ["r²SCAN+U finite-difference Γ-point phonons with their ground state (36 atoms, 75 k-points, spin-polarised): 64 min on 16 vCPUs (Intel Xeon).", "r²SCAN+U single point with Berry-phase polarisation, 27 runs (36 atoms, spin-polarised): from 72 s to 12 min (both of those: 6×6×6 k-mesh) on 16 vCPUs (Intel Xeon), summing to 2.3 h.", "HSE06 single point (36 atoms, 32 k-points, spin-polarised): 12 min on 16 vCPUs (Intel Xeon).", "HSE06 DFPT permittivity and Born charges with their ground state (36 atoms, 32 k-points, further k-points of its own for the field's response, spin-polarised): 16 min on 32 vCPUs (Intel Xeon).", "r²SCAN+U finite-difference Γ-point phonons with their ground state (36 atoms, 243 k-points, spin-polarised): 5.0 h on 16 vCPUs (Intel Xeon).", "Together these used 146 vCPU-hours."]}}